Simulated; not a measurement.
{"formula": "Sr2ZnTeO6", "space_group": "C2/m", "property": "Seebeck coefficient against doping and temperature", "of": {"carriers": "electrons"}, "method": {"name": "Boltzmann equation at a constant relaxation time, on r²SCAN's bands with spin–orbit coupling", "program": "The DFT code and BoltzTraP2 26.3.1"}, "notes": ["BoltzTraP2 interpolated the bands from 406 k-points that symmetry leaves distinct, and misses further points near the edges by about 1 meV.", "Each mass is that of one parabolic band with as many electrons and the same conductivity or Seebeck coefficient.", "The values without an axis are for grains of all orientations side by side. In so low a symmetry the axes are the conductivity's principal ones, which are found anew at each doping and temperature.", "While one sign of carrier conducts, the coefficient depends on how the relaxation time changes with energy, and not on its length. The second set of values has scattering in proportion to the density of states, which in doped crystals missed measurements by more, nearly always falling short, and sometimes had the wrong sign.", "The highest power factor is sought among the dopings of 10¹⁷ to 10²¹ per cm³ that give the coefficient the carriers' own sign, and leave the Fermi level within 0.5 eV of the gap.", "Doping only moves the Fermi level in the static crystal's bands, which is crude at 10²¹ per cm³. Phonon drag and polarons are left out, and whether the crystal can be so doped or so heated isn't calculated.", "The remaining notes are on the crystal's structure and ground state.", "The gap of an oxide of Zn, Cd, In or tetravalent Sn in r²SCAN is often half the real one."], "caution": "Some of these results are doubtful; see the notes after them.", "values": {"net_doping_per_cm3": [1e+18, 1e+19, 1e+20, 1e+21], "seebeck_coefficient_microvolt_per_K": {"300 K": [-363, -176, -51, null], "600 K": [-453, -259, -97, null], "900 K": [-506, -310, -134, null]}, "seebeck_coefficient_with_scattering_by_density_of_states_microvolt_per_K": {"300 K": [-314, -137, -31, null], "600 K": [-404, -213, -64, null], "900 K": [-456, -262, -94, null]}, "seebeck_coefficient_by_axis_microvolt_per_K": {"best conducting": {"300 K": [-363, -176, -51, null], "600 K": [-452, -259, -96, null], "900 K": [-506, -310, -134, null]}, "second": {"300 K": [-363, -176, -51, null], "600 K": [-453, -259, -97, null], "900 K": [-506, -310, -134, null]}, "third": {"300 K": [-363, -177, -51, null], "600 K": [-453, -259, -97, null], "900 K": [-507, -311, -135, null]}}, "conductivity_over_relaxation_time_1e18_per_ohm_m_s": {"300 K": [0.077, 0.76, 7.2, null], "600 K": [0.075, 0.75, 7.1, null], "900 K": [0.073, 0.73, 7.0, null]}, "conductivity_over_relaxation_time_by_axis_1e18_per_ohm_m_s": {"best conducting": {"300 K": [0.084, 0.83, 7.9, null], "600 K": [0.082, 0.81, 7.8, null], "900 K": [0.079, 0.79, 7.6, null]}, "second": {"300 K": [0.075, 0.74, 7.0, null], "600 K": [0.073, 0.73, 6.9, null], "900 K": [0.071, 0.71, 6.8, null]}, "third": {"300 K": [0.072, 0.71, 6.8, null], "600 K": [0.07, 0.7, 6.7, null], "900 K": [0.069, 0.68, 6.6, null]}}, "fermi_level_above_the_conduction_band_bottom_eV": {"300 K": [-0.04, 0.03, 0.21, null], "600 K": [-0.14, -0.01, 0.2, null], "900 K": [-0.26, -0.08, 0.18, null]}, "conductivity_mass_in_electron_masses": {"300 K": [0.37, 0.37, 0.39, null], "600 K": [0.38, 0.38, 0.39, null], "900 K": [0.39, 0.39, 0.4, null]}, "seebeck_mass_in_electron_masses": {"300 K": [0.36, 0.36, 0.37, null], "600 K": [0.36, 0.37, 0.37, null], "900 K": [0.37, 0.37, 0.37, null]}, "highest_power_factor_over_relaxation_time_1e10_W_per_m_K2_s": {"300 K": 2.5, "600 K": 7.0, "900 K": 13}, "doping_at_that_power_factor_per_cm3": {"300 K": 2e+19, "600 K": 5e+19, "900 K": 1e+20}, "seebeck_coefficient_at_that_power_factor_microvolt_per_K": {"300 K": -131, "600 K": -133, "900 K": -132}, "gap_of_these_bands_eV": 2.42}, "structure": {"cell": {"a": 9.711, "b": 5.612, "c": 5.671, "beta": 125.55}, "sites": [["Sr", "4i", 0.2501, 0, 0.7473], ["Zn", "2a", 0, 0, 0], ["Te", "2d", 0, 0.5, 0.5], ["O", "4i", 0.2598, 0, 0.2032], ["O", "8j", 0.03, 0.2588, 0.292]], "relaxed_in": "r²SCAN", "starting_structure": "a calculated one from the Open Quantum Materials Database"}, "ground_state": {"method": "r²SCAN", "program": "dft", "energy_above_hull_meV_per_atom": 6, "magnetic_order": "none"}, "notes_on_the_results": {"notes": ["The bands have a gap of 2.42 eV, against a gap of 2.42 eV without spin–orbit coupling.", "Within 0.3 eV of their bottom, the conduction bands have minima at Γ (one valley).", "A null Seebeck coefficient at one doping is where the Fermi level would lie over 0.5 eV beyond the gap, which wasn't calculated."], "on_the_method": {"known_error": "In our only tests with gaps over 1 eV in r²SCAN, on three oxides and TiCoSb, whose gaps reach 2.2 eV, it fell short of all 14 measured coefficients, typically by a third."}}, "run_times": {"this_property": ["r²SCAN+SOC single point with band energies, 3 runs (10 atoms, 4×4×4 k-mesh): from 13 s (bands at 73 k-points) to 37 s (bands at 281 k-points) on 16 vCPUs (AMD EPYC), summing to 66 s.", "BoltzTraP2, band interpolation and Boltzmann transport (10 atoms, 11 bands, 406 irreducible k-points): 7 s on 4 vCPUs (AMD EPYC).", "BoltzTraP2, band interpolation and search for valleys (10 atoms, 11 bands, 406 irreducible k-points): 4 s on 4 vCPUs (AMD EPYC).", "Together these used 18 vCPU-minutes."]}}